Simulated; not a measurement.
{"formula": "La6IrIn3", "space_group": "Pnnm", "property": "plasma frequency and Fermi velocity", "method": {"name": "r²SCAN", "program": "The DFT code and BoltzTraP2 26.3.1", "known_error": "In our tests on 28 metals, its plasma frequencies missed the measured ones by 13% in the median and were mostly too high, most of all in the magnets Fe and FeSn, at 1.7 and 2.6 times the measured."}, "notes": ["BoltzTraP2 interpolated the bands from 1823 irreducible k-points. The sums over the Fermi surface are at 300 K, without spin–orbit coupling. The plasma frequency is Drude's, unscreened. All electrons are taken to have one mean free path λ, which isn't calculated. Correlations that make electrons heavier are left out."], "structure": {"cell": {"a": 9.432, "b": 11.824, "c": 5.658}, "sites": [["La", "4g", 0.0087, 0.235, 0], ["La", "4g", 0.3066, 0.9414, 0], ["La", "4g", 0.3482, 0.5666, 0], ["Ir", "2a", 0, 0, 0], ["In", "2c", 0, 0.5, 0], ["In", "4g", 0.3465, 0.2418, 0]], "relaxed_in": "r²SCAN", "starting_structure": "a calculated one from the Alexandria database"}, "values": {"plasma_frequency_eV": 1.77, "rms_fermi_velocity_1e5_m_per_s": 2.26, "resistivity_times_mean_free_path_1e-16_ohm_m2": 38.1, "lowest_plasma_frequency_eV": 1.68, "highest_plasma_frequency_eV": 1.87, "resistivity_times_mean_free_path_along_best_axis_1e-16_ohm_m2": 36.6, "resistivity_times_mean_free_path_along_worst_axis_1e-16_ohm_m2": 40.9}, "ground_state": {"method": "r²SCAN", "program": "dft", "energy_above_hull_meV_per_atom": 73, "magnetic_order": "none"}, "notes_on_the_results": {"notes": ["The plasma frequency is 1.87 eV along a, 1.76 along b and 1.68 along c, with a root mean square of 1.77. On their own k-mesh, these sums have 0.74 states per eV and atom at the Fermi level.", "The resistivity times λ is 36.6 × 10⁻¹⁶ Ω m² along a, 37.0 along b and 40.9 along c, with a harmonic mean of 38.1.", "The remaining notes are on the crystal's structure and ground state.", "The crystal's relaxation began in space group P2_1/c with 20 atoms in the primitive cell, and ended within 0.03 Å of the higher symmetry of space group Pnnm."]}, "run_times": {"this_property": ["r²SCAN single point with band energies, 10 runs (20 atoms, 72 k-points): from 48 s (bands at 40 k-points) to 5.4 min (bands at 912 k-points) on 16 vCPUs, summing to 32 min.", "BoltzTraP2, band interpolation and Boltzmann transport, 5 runs (20 atoms, 12 bands): from 2 s (40 irreducible k-points) to 15 s (1,823 irreducible k-points) on 4 vCPUs (AMD EPYC), summing to 25 s.", "Together these used 8.7 vCPU-hours."]}}